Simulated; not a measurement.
{"formula": "Y5Rh2In4", "space_group": "Pbam", "property": "vacancy", "of": {"defect": "Y vacancy", "site": ["Y", "2a", 0, 0, 0], "charge": 0}, "method": {"name": "r²SCAN supercell, relaxed in a fixed cell", "program": "dft", "known_error": "In 25 pure metals the vacancy's energy was 0.3 eV from the measured one on average and up to 1.1 eV off; no alloy or metallic compound was checked, and of magnetic compounds only two oxides, whose O vacancies were 0.3 and 0.9 eV too high."}, "notes": ["It is in a supercell of 88 atoms that repeats every 10.8 Å.", "In the compound the chemical potential of Y is at most its element's, and wherever it is lower, the vacancy costs less by as much.", "An element's sites are numbered in the order in which the structure lists them."], "values": {"formation_energy_with_its_atom_put_in_its_element_eV": 1.95, "the_same_with_no_atom_moved_eV": 2.16, "element_as": "hcp Y (space group P6_3/mmc, ferromagnetic in r²SCAN, unlike the real metal; the moments lower that metal by about 40 meV per Y atom)", "change_of_net_moment_muB": 0.0}, "structure": {"cell": {"a": 8.023, "b": 18.176, "c": 3.626}, "sites": [["Y", "2a", 0, 0, 0], ["Y", "4g", 0.1157, 0.4124, 0], ["Y", "4g", 0.245, 0.2211, 0], ["Rh", "4h", 0.0196, 0.3052, 0.5], ["In", "4h", 0.0713, 0.8494, 0.5], ["In", "4h", 0.2082, 0.5691, 0.5]], "relaxed_in": "r²SCAN", "starting_structure": "a calculated one from the Materials Cloud three-dimensional crystals database, as copied in the data set Massive Atomic Diversity"}, "ground_state": {"method": "r²SCAN", "program": "dft", "energy_above_hull_meV_per_atom": 0, "magnetic_order": "none"}, "notes_on_the_results": {"notes": ["Of the sites that DFT relaxed, the cheapest is Y1. The energy with no atom moved is rough, since it adds the gain by relaxing as found on the relaxation's coarser k-points.", "Relaxing moves the nearest atoms: 8 In by between 0.10 Å inwards and 0.05 Å outwards; 4 Y by 0.01 to 0.21 Å inwards.", "The final run's finer k-points lowered the vacancy's energy by 0.09 eV, which is included. A learned potential (PET-OMat) gave DFT its first guesses, and found no other low minimum by pushing the atoms around this vacancy. Also relaxed: Y2, 0.84 eV higher (its largest move is Y's 0.29 Å and its shortest new contact is In–In at 3.21 Å). That comparison is only on the relaxation's coarser k-points. A further site was relaxed only with that potential, which puts Y3 higher, though it can misrank them."]}, "run_times": {"this_property": ["The learned potential PET-OMat, relaxations of a supercell with a vacancy (87 atoms, 3 defect positions): 44 s on 16 vCPUs (AMD EPYC).", "r²SCAN relaxation in a fixed cell, 3 runs (8 k-points): from 46 s (88 atoms, 4 steps) to 2.9 min (87 atoms, 5 steps) on 16 vCPUs (Intel Xeon), summing to 4.6 min.", "r²SCAN single point, 8 runs: from 30 s (22 atoms, 288 k-points) to 3.9 min (87 atoms, 72 k-points) on 16 vCPUs (Intel Xeon), summing to 14 min.", "r²SCAN single point (22 atoms, 32 k-points): 44 s on 4 vCPUs (Intel Xeon).", "Together these used 5.3 vCPU-hours.", "Its runs, timed or not, include those on the perfect crystal, but not any shared ones behind its element's energy."]}}